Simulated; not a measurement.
{"formula": "MnNi4Cu3", "space_group": "P2/c", "property": "Bader charges", "method": {"name": "r²SCAN, with Bader's analysis of the density", "program": "our DFT code", "known_error": "In our tests on over 100 crystals, our DFT code's and VASP's mean charges of an element differed by 0.01 e in the median, and by about 0.3 e at most, in perchlorates, where our DFT code's match a calculation with all the electrons."}, "notes": ["Sites are numbered by element in the order of the structure's list, and are given only where an element's atoms differ by 0.05 e or more.", "A Bader charge is not an oxidation state: in a salt it's usually smaller, and in an alloy it also counts how the atoms share the space.", "Our own script averages the atoms' charges, and gives any maximum of the density on a bond between two like atoms of a non-metal or metalloid to those atoms.", "Electrons between the atoms, as in an electride, count as an atom's unless the density has a maximum there.", "The remaining notes are on the crystal's structure and ground state.", "r²SCAN can give a metal moments that are too large, or that the real one lacks, and can choose the wrong order."], "structure": {"cell": {"a": 4.35, "b": 5.03, "c": 8.326, "beta": 99.99}, "sites": [["Mn", "2e", 0, 0.1347, 0.25], ["Ni", "2e", 0, 0.6263, 0.25], ["Ni", "2f", 0.5, 0.3793, 0.25], ["Ni", "4g", 0.2488, 0.3842, 0.5013], ["Cu", "2f", 0.5, 0.8677, 0.25], ["Cu", "4g", 0.2555, 0.1275, 1.0003]], "relaxed_in": "r²SCAN", "starting_structure": "a calculated one from the Alexandria database"}, "values": {"mean_charges_e": {"Mn": 0.69, "Ni": -0.12, "Cu": -0.07}, "charges_of_unlike_sites_e": {"Ni1": -0.15, "Ni2": -0.17, "Ni3": -0.07}, "mean_basin_volumes_Å3": {"Mn": 10.4, "Ni": 11.3, "Cu": 11.3}}, "ground_state": {"method": "r²SCAN", "program": "our DFT code", "energy_above_hull_meV_per_atom": 89, "magnetic_order": "ferromagnetic"}, "run_times": {"this_property": ["Our DFT code, r²SCAN single point with Bader charges (16 atoms, 504 k-points, spin-polarised): 3.5 min on 16 vCPUs (Intel Xeon)."]}}